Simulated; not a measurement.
{"formula": "CaSnO3", "space_group": "Pnma", "property": "point defect", "of": {"defect": "Sn on Ca's site"}, "method": {"name": "DD-RSH-CAM supercell at one k-point, with the atoms held where r²SCAN left them after a search in PBEsol, and corrected for its size", "program": "VASP 6.6.1, with our DFT code for the band gap and the permittivities, and pydefect 0.10.1 for the correction", "known_error": "This sort of defect wasn't checked systematically, but donors' levels deeper than 0.1 eV were 0.4 eV from measured ones on average, and anion vacancies' 0.2 eV."}, "notes": ["Charges from +2 to 0 were calculated, in a supercell of 80 atoms whose images lie 11.0 Å apart. There, at one mean-value k-point, away from Γ, VASP relaxed nine defect structures with PBEsol, and then, with r²SCAN, the best at each charge that the defect held. A relaxation stops, often at its first step in the second functional, once it is predicted to gain under 4 meV more in the first or 8 meV in the second, and that gain is counted. One that runs out of steps may have up to 50 meV left. The size correction (after Kumagai and Oba) uses a static permittivity of 14 to 21 by axis.", "VASP then ran DD-RSH-CAM on four of the defect's structures and on the perfect cell, with the atoms held. Those are the states that were stable in r²SCAN or might become so, and the hybrid hasn't tested any other charge. The valence-band top is the perfect cell's highest level, moved by r²SCAN's step from its k-point to the true top, and the gap of 5.5 eV is DD-RSH-CAM's by our DFT code. These values leave out spin–orbit coupling, which hardly changes the ground state's gap. DD-RSH-CAM's share of exact exchange falls from 100% at short range to 25% at long range, which is the inverse of the crystal's electronic permittivity, and is half way between at 0.3 Å.", "In our tests on nine oxides of Zn, Cd or main-group metals, DD-RSH-CAM's gap was always wider than the measured one, by 0.7 eV on average. So this gap may be too wide, and levels may lie nearer one edge or both than is given.", "The remaining notes are on the crystal's structure and ground state.", "The gap in r²SCAN is typically 20 to 30% too narrow, by our tests."], "caution": "Some of these results are doubtful; see the notes after them.", "structure": {"cell": {"a": 5.684, "b": 7.894, "c": 5.513}, "sites": [["Ca", "4c", 0.0533, 0.25, 0.4859], ["Sn", "4a", 0, 0, 0], ["O", "4c", 0.4614, 0.25, 0.6036], ["O", "8d", 0.2013, 0.5543, 0.6979]], "relaxed_in": "r²SCAN", "starting_structure": "a measured one from the Crystallography Open Database"}, "values": {"host_band_gap_eV": 5.49, "stable_charges": [2, 0], "further_charges_may_be_stable": true, "transition_levels": [{"charges": "+2/0", "above_valence_band_eV": 4.1, "below_conduction_band_eV": 1.39}]}, "ground_state": {"method": "r²SCAN", "program": "our DFT code", "energy_above_hull_meV_per_atom": 0, "magnetic_order": "none"}, "notes_on_the_results": {"notes": ["As the Fermi level rises through the gap, the defect's charge goes from +2 to 0. (+2/0) lies 4.10 eV above the valence-band top and 1.39 eV below the conduction-band bottom. It takes more than one electron at once (negative U), and there the charge +1 lies 0.33 eV higher. No negative state was found to be stable in the gap.", "Counting from the valence-band top, the study from r²SCAN's energies, in HSE06's gap of 4.2 eV, has (+2/+1) at 2.84 eV; (+1/0) unsettled at 3.56 eV. That puts (+2/+1) 1.34 eV below HSE06's conduction-band bottom. That study's energy at a charge of +1 isn't plain r²SCAN's, whose self-interaction tends to spread a carrier. The trapped electron's energy is taken from its orbital, as calculated in the same structure without that carrier. Not all of that study's levels are settled.", "At a charge of +2, it has 8 O at 2.11 to 2.85 Å, where Ca had 8 O at 2.32 to 2.80 Å. At a charge of 0, it has 6 O at 2.29 to 2.89 Å, where Ca had 8 O at 2.32 to 2.80 Å (of which 2 O are now 2.89 Å away).", "With self-interaction taken out, the study in r²SCAN traps an electron 1.34 eV from the conduction-band bottom, at a charge of +1. Methods can differ by half an eV or more on such a carrier, even on one structure.", "No run was made at a negative charge, since the search stops where PBEsol shows no level of the defect's own for more electrons, so such a state isn't ruled out.", "Places off the site weren't searched at a charge of +2, and so small an ion may lie lower at one. Only the nearest neighbours are listed, so longer bonds may be left out."]}, "run_times": {"this_property": ["Our DFT code, r²SCAN DFPT permittivity and Born charges with their ground state (20 atoms, 36 k-points, further k-points of its own for the field's response): 19 s on 16 vCPUs (AMD EPYC).", "Our DFT code, RPA@r²SCAN dielectric matrix at one q-point with its ground state (20 atoms, 2 k-points, 1,032 empty bands, 150 eV screening cutoff): 15 s on 16 vCPUs (AMD EPYC).", "Our DFT code, DD-RSH-CAM single point (20 atoms, 24 k-points): 42 s on 16 vCPUs (AMD EPYC).", "Our DFT code, DD-RSH-CAM's screened stand-in single point with band energies (20 atoms, 24 k-points, bands at 3 k-points): 63 s on 16 vCPUs (AMD EPYC).", "Our DFT code, r²SCAN single point (20 atoms, 36 k-points): 11 s on 4 vCPUs (AMD EPYC).", "Our DFT code, HSE06 single point with band energies (20 atoms, 24 k-points, bands at 3 k-points): 56 s on 16 vCPUs (AMD EPYC).", "Our DFT code, r²SCAN single point with band energies (20 atoms, 90 k-points, bands at 4 k-points): 15 s on 4 vCPUs (AMD EPYC).", "Our DFT code, r²SCAN DFPT Γ-point phonons, permittivity and Born charges with their ground state (20 atoms, 36 k-points, further k-points of its own for the field's response): 36 s on 16 vCPUs (AMD EPYC).", "pydefect, finite-size charge corrections, 15 runs: 2 to 3 s each on 4 vCPUs (AMD EPYC), summing to 33 s.", "Its runs, timed or not, include those on the perfect crystal, and the semilocal search for the defect's structures."]}}